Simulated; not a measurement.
{"formula": "AlSb", "space_group": "P6_3mc", "property": "point defect", "of": {"defect": "interstitial Al"}, "method": {"name": "DD-RSH-CAM supercell at one k-point, with the atoms held where r²SCAN+rVV10 left them after a search in PBEsol, and corrected for its size", "program": "VASP 6.6.1, with our DFT code for the band gap and the permittivities, and pydefect 0.10.1 for the correction"}, "notes": ["Charges from +3 to −1 were calculated, in a supercell of 48 atoms whose images lie 11.2 Å apart. There, at one mean-value k-point, away from Γ, VASP relaxed 16 defect structures with PBEsol, and then, with r²SCAN+rVV10, the best at each charge that the defect held. A relaxation stops, often at its first step in the second functional, once it is predicted to gain under 4 meV more in the first or 8 meV in the second, and that gain is counted. One that runs out of steps may have up to 50 meV left. The size correction (after Kumagai and Oba) uses a static permittivity of 11.1 to 11.7 by axis.", "VASP then ran DD-RSH-CAM on four of the defect's structures and on the perfect cell, with the atoms held. Those are the states that were stable in r²SCAN or might become so, and the hybrid hasn't tested any other charge. The valence-band top is the perfect cell's highest level, moved by r²SCAN's step from its k-point to the true top, and the gap of 1.7 eV is DD-RSH-CAM's by our DFT code. These values leave out spin–orbit coupling, which narrows the ground state's gap by 0.22 eV. DD-RSH-CAM's share of exact exchange falls from 100% at short range to 10% at long range, which is the inverse of the crystal's electronic permittivity, and is half way between at 0.4 Å.", "Only the nearest neighbours are listed, so longer bonds may be left out.", "A shallow level's depth isn't the hybrid's own, since the model takes its mass and permittivity from the study in r²SCAN.", "The remaining notes are on the crystal's structure and ground state.", "The gap in r²SCAN+rVV10 is typically 20 to 30% too narrow, by our tests.", "With spin–orbit coupling a gap in r²SCAN+rVV10 is usually too narrow, so it needn't be nearer the real one than the gap without."], "structure": {"cell": {"a": 4.339, "c": 7.156}, "sites": [["Al", "2b", "1/3", "2/3", 0], ["Sb", "2b", "1/3", "2/3", 0.3736]], "relaxed_in": "r²SCAN+rVV10", "starting_structure": "a calculated one from the Materials Project"}, "values": {"host_band_gap_eV": 1.7, "stable_charges": [1, 0], "transition_levels": [{"charges": "+1/0", "above_valence_band_eV": 1.68, "below_conduction_band_eV": 0.02, "kind": "shallow donor"}]}, "ground_state": {"method": "r²SCAN+rVV10", "program": "our DFT code", "energy_above_hull_meV_per_atom": 7, "magnetic_order": "none"}, "notes_on_the_results": {"notes": ["As the Fermi level rises through the gap, the defect's charge goes from +1 to 0. (+1/0) is shallow: no deeper state of its electron was found, and a hydrogen-like model with a calculated band mass of 0.18 free-electron masses binds it by roughly 0.019 eV. No negative state was found to be stable in the gap (though the crossing (+1/−1) lies only 0.12 eV inside the conduction band).", "Counting from the valence-band top, the study from r²SCAN+rVV10's energies, in HSE06's gap of 1.6 eV, has (+1/0) at 1.47 eV. That puts (+1/0) 0.16 eV below HSE06's conduction-band bottom.", "At a charge of +1, it has 3 Al at 2.84 to 2.87 Å and 6 Sb at 2.94 to 3.23 Å.", "The remaining notes are on the crystal's structure and ground state.", "The crystal lies 7 meV per atom above another structure of this formula, a measured one (COD 9008832) in space group F-43m."], "on_the_method": {"known_error": "This sort of defect wasn't checked systematically, but donors' levels deeper than 0.1 eV were 0.4 eV from measured ones on average, and anion vacancies' 0.2 eV."}}, "run_times": {"this_property": ["Our DFT code, r²SCAN DFPT permittivity and Born charges with their ground state (4 atoms, 245 k-points, 600-point k-mesh for the density and further k-points of its own for the field's response): 35 s on 4 vCPUs (AMD EPYC).", "Our DFT code, RPA@r²SCAN dielectric matrix at one q-point with its ground state (4 atoms, 2×2×2 k-mesh, 1,047 empty bands, 150 eV screening cutoff): 19 s on 16 vCPUs (Intel Xeon).", "Our DFT code, DD-RSH-CAM single point (4 atoms, 144 k-points): 11 s on 16 vCPUs (Intel Xeon).", "Our DFT code, DD-RSH-CAM's screened stand-in single point with band energies (4 atoms, 144 k-points, bands at 1 k-point): 21 s on 16 vCPUs (Intel Xeon).", "Our DFT code, r²SCAN single point, 2 runs (4 atoms): 5 s (108 k-points) and 6 s (486 k-points) on 4 vCPUs (AMD EPYC).", "Our DFT code, r²SCAN single point with band energies, 3 runs (4 atoms): from 5 s (108 k-points, bands at 23 k-points) to 9 s (196 k-points, bands at 4 k-points) on 4 vCPUs, summing to 22 s.", "Our DFT code, HSE06 single point with band energies (4 atoms, 144 k-points, bands at 1 k-point): 10 s on 16 vCPUs (AMD EPYC).", "Our DFT code, r²SCAN DFPT Γ-point phonons, permittivity and Born charges with their ground state (4 atoms, 245 k-points, 600-point k-mesh for the density and further k-points of its own for the field's response): 1.9 min on 4 vCPUs (Intel Xeon).", "pydefect, finite-size charge corrections, 22 runs: 2 to 3 s each on 4 vCPUs, summing to 52 s.", "Its runs, timed or not, include those on the perfect crystal, and the semilocal search for the defect's structures."]}}